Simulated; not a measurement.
{"formula": "Ti4CoNiAs2", "space_group": "Pm", "property": "altermagnetism and spin splitting", "method": {"name": "r²SCAN", "program": "dft", "known_error": "Its classing of a given order agreed with a second analysis for all 137 antiferromagnets in our tests, so it is as sure as the calculated order and structure."}, "notes": ["The remaining notes are on the crystal's structure and ground state.", "r²SCAN puts the magnetic metals Cr, Fe and Co too low in energy beside many of their compounds, so one that has been made can seem unstable, most of all where that element is among its competing phases."], "caution": "The crystal's structure or ground state is in some doubt; see the notes after the results.", "structure": {"cell": {"a": 5.007, "b": 3.547, "c": 7.079, "beta": 109.48}, "sites": [["Ti", "1a", 0, 0, 0], ["Ti", "1a", 0.4586, 0, 0.4875], ["Ti", "1b", 0.0682, 0.5, 0.653], ["Ti", "1b", 0.5263, 0.5, 0.1262], ["Co", "1a", 0.3857, 0, 0.87], ["Ni", "1b", 0.1318, 0.5, 0.2715], ["As", "1a", 0.8878, 0, 0.3601], ["As", "1b", 0.6358, 0.5, 0.7754]], "relaxed_in": "r²SCAN", "starting_structure": "a calculated one from the Open Quantum Materials Database"}, "values": {"is_altermagnet": false, "largest_spin_moment_within_a_sphere_μB": 0.6}, "ground_state": {"method": "r²SCAN", "program": "dft", "energy_above_hull_meV_per_atom": 89, "magnetic_order": "antiferromagnetic", "kind_of_order_is_decided_in_this_method": false}, "notes_on_the_results": {"notes": ["In the calculated order, spins are opposed in all of the Co–Co pairs at 3.55 Å and in all at 5.01 Å. The real crystal's pattern can be another.", "It isn't an altermagnet, since a translation takes one spin's atoms to the other's, which makes the two spins' bands the same at every k-point. None of the orders that were searched is one.", "The remaining notes are on the crystal's structure and ground state.", "The magnetic order is undecided, since the lowest states are too close to rank with confidence. DFT often gives a metal weak moments that the real one lacks, so this one's may not be real."]}}